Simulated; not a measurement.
{"conductor": "NiSi (MnP type)", "space_group": "Pnma (62)", "shape": "a free-standing (010) film", "atoms_in_the_bare_cut's_repeat": "Ni8Si8", "cover_on_the_upper_face": "Cl", "nominal_thickness_nm_at_r²SCAN's_lattice": 0.67, "series": ["The (010) films of NiSi (MnP type), with Cl on the upper face", "Covers on the 0.67 nm (010) film of NiSi (MnP type)"], "about": "The ballistic conductance counts the channels that are open along the current, with the atoms at rest. It's the most that this perfect periodic structure could pass, with ideal contacts, and isn't a resistivity: a real line conducts far less once it's longer than a mean free path, and roughness can scatter its surface's states most.", "method": "Plane-wave PAW DFT in VASP, in r²SCAN, PBEsol and RPBE, at 450 eV, with the datasets Si, Cl and Ni, about 13 Å of vacuum and no dipole correction. The structure is r²SCAN's, and in PBEsol and RPBE it's scaled evenly to that method's own bulk volume, without being relaxed again. The self-consistent run, which gives the work function, has a Gaussian smearing of 0.06 eV, and k-points that span 60 Å or more. In its fixed potential we took the bands and their slopes at 162 k-points in r²SCAN. Our own script then continued each level linearly across its cell of that mesh, found the chemical potential at 300 K, and averaged the number of open channels over the electrons' energies. The bulk's values are calculated likewise, along the same direction. The nominal thickness is that of a layer that holds the conductor's atoms at the bulk's mean volume for an atom. The adsorption energy is over the bare film and half of a molecule of Cl2, at 0 K and with no zero-point energy, so a negative one binds. 1 fΩ m² is 10⁻¹⁵ Ω m², and one quantum is 77.5 µS.", "structure_found_by": "It's a flat cut through the crystal. It keeps r²SCAN's bulk lattice along its plane, in the shortest repeat. PBEsol relaxed all its atoms, both as cut and from a shaken start with no symmetry. The shaken one ended no lower, to within 6 meV, so r²SCAN then relaxed the other. Longer repeats and other packings weren't searched, so it needn't be the lowest form, and a real film might reconstruct or break up. One Cl atom in each repeat was then set on the upper face at 6 places in turn, and the whole film was shaken and relaxed in PBEsol. Those ended up to 0.45 eV apart, and r²SCAN relaxed the lowest, in any symmetry that it nearly had and that cost it no energy. Other coverages, other orders and starts beneath the face weren't tried. The cover has one atom in each repeat of the bare film, or 3.5 per nm². It's perfectly ordered, so it changes the bands but scatters nothing. Its atoms lie 5.1 Å apart, in rows that are 5.6 Å apart and run at 0° to [100] and 90° to [001]. r²SCAN's relaxation has 0.1 eV of smearing, and k-points that span 40 Å or more. With those it also tried a start with parallel moments and one with mixed signs. No moment of 0.1 μB stayed that lowers the cell by 3 meV, so the final runs start with no spin.", "tests": "Our sums gave free electrons' exact conductance within 1% in one, two and three dimensions, but they can miscount at a node or a small gap, usually upwards, unless the mesh there is very fine. Several metals' bulk conductances are within about 1% of those that a second code, our DFT code, gave by another method, and CoSi's and CuAl2's within 3%. A finer mesh moved most tested bulks' by at most about 1%. In seven films, of Cu, Ru, Mo, NiAl, MoP, CoSi and NbAs, a cutoff of 600 eV, 5 Å more vacuum, denser k-points or a finer mesh for the bands moved r²SCAN's conductance by at most 1.1%, its excess energy by 0.4% and its work function by 0.03 eV (0.7%). ", "lab_check": "The conductance hasn't been checked against measurements. The work functions missed our check, on 24 clean faces of ten elements, in films of 1.5 nm or more, against Derry, Kern and Worth's recommended values (as arXiv:1902.07811 quotes them). On average r²SCAN's were 0.28 eV (5.9%) off, PBEsol's 0.20 eV (4.2%) and RPBE's 0.41 eV (8.7%), mostly too low, where our mark was 5%. Their changes between faces were 38 to 43% off, against a mark of 35%, though about 89% had the right sign.", "results": {"r²SCAN": {"ballistic_conductance_along": {"[100]": {"in_quanta_of_2e2_over_h_per_nm_of_width": 4.17, "per_area_of_the_cross_section_per_fOhm_m2": 0.484, "the_bulk's_per_fOhm_m2": 0.647, "over_the_bulk's": 0.748, "over_the_bare_film's": 0.71, "quanta_with_the_chemical_potential_shifted_by_eV": {"-0.2": 3.47, "-0.1": 3.8, "+0.1": 4.68, "+0.2": 5.25}, "conductivity_over_the_bulk's_if_all_states_had_one_lifetime": 0.466}, "[001]": {"in_quanta_of_2e2_over_h_per_nm_of_width": 2.95, "per_area_of_the_cross_section_per_fOhm_m2": 0.342, "the_bulk's_per_fOhm_m2": 0.502, "over_the_bulk's": 0.681, "over_the_bare_film's": 0.7, "quanta_with_the_chemical_potential_shifted_by_eV": {"-0.2": 3.11, "-0.1": 3.07, "+0.1": 2.86, "+0.2": 3.67}, "conductivity_over_the_bulk's_if_all_states_had_one_lifetime": 0.344}}, "density_of_states_at_the_chemical_potential_per_eV_and_atom_of_the_conductor": 0.324, "the_bulk's_density_of_states": 0.248, "mean_of_the_two_faces'_work_functions_eV": 5.0, "adsorption_energy_eV_per_atom": -2.27}, "PBEsol": {"lengths_scaled_by": 0.9976, "ballistic_conductance_along": {"[100]": {"in_quanta_of_2e2_over_h_per_nm_of_width": 4.31, "per_area_of_the_cross_section_per_fOhm_m2": 0.501, "the_bulk's_per_fOhm_m2": 0.654, "over_the_bulk's": 0.767, "over_the_bare_film's": 0.728, "quanta_with_the_chemical_potential_shifted_by_eV": {"-0.2": 3.61, "-0.1": 3.95, "+0.1": 4.75, "+0.2": 5.32}, "conductivity_over_the_bulk's_if_all_states_had_one_lifetime": 0.477}, "[001]": {"in_quanta_of_2e2_over_h_per_nm_of_width": 2.97, "per_area_of_the_cross_section_per_fOhm_m2": 0.346, "the_bulk's_per_fOhm_m2": 0.511, "over_the_bulk's": 0.677, "over_the_bare_film's": 0.712, "quanta_with_the_chemical_potential_shifted_by_eV": {"-0.2": 3.33, "-0.1": 3.23, "+0.1": 2.89, "+0.2": 3.74}, "conductivity_over_the_bulk's_if_all_states_had_one_lifetime": 0.338}}, "density_of_states_at_the_chemical_potential_per_eV_and_atom_of_the_conductor": 0.342, "the_bulk's_density_of_states": 0.258, "mean_of_the_two_faces'_work_functions_eV": 4.99, "adsorption_energy_eV_per_atom": -2.1}, "RPBE": {"lengths_scaled_by": 1.0158, "ballistic_conductance_along": {"[100]": {"in_quanta_of_2e2_over_h_per_nm_of_width": 4.45, "per_area_of_the_cross_section_per_fOhm_m2": 0.508, "the_bulk's_per_fOhm_m2": 0.637, "over_the_bulk's": 0.797, "over_the_bare_film's": 0.779, "quanta_with_the_chemical_potential_shifted_by_eV": {"-0.2": 3.78, "-0.1": 3.95, "+0.1": 4.73, "+0.2": 5.0}, "conductivity_over_the_bulk's_if_all_states_had_one_lifetime": 0.473}, "[001]": {"in_quanta_of_2e2_over_h_per_nm_of_width": 2.85, "per_area_of_the_cross_section_per_fOhm_m2": 0.326, "the_bulk's_per_fOhm_m2": 0.49, "over_the_bulk's": 0.665, "over_the_bare_film's": 0.714, "quanta_with_the_chemical_potential_shifted_by_eV": {"-0.2": 3.47, "-0.1": 3.18, "+0.1": 2.9, "+0.2": 3.65}, "conductivity_over_the_bulk's_if_all_states_had_one_lifetime": 0.326}}, "density_of_states_at_the_chemical_potential_per_eV_and_atom_of_the_conductor": 0.38, "the_bulk's_density_of_states": 0.276, "mean_of_the_two_faces'_work_functions_eV": 4.86, "adsorption_energy_eV_per_atom": -1.92}}, "agreement_on_the_conductance_per_area": {"[100]": {"range_across_methods_as_percent_of_their_mean": 5, "it_is": "below the bulk's in every method"}, "[001]": {"range_across_methods_as_percent_of_their_mean": 6, "it_is": "below the bulk's in every method"}}, "inside_the_film": {"about": "In r²SCAN. The shares of the conductance along [100] weigh each state by its projections on the atoms' spheres, which favour d orbitals.", "layers": 4, "spacings_of_the_top_layers_in_the_bulk_and_here_A": [[1.669, 1.513], [1.669, 1.665], [1.669, 1.575]], "the_cover": {"atoms_per_nm2": 3.5, "height_over_the_conductor's_highest_atom_A": 1.96, "bonds_within_1.25_times_its_shortest_A": {"Si": [2.1]}, "percent_of_the_conductance": 1.0}, "percent_of_the_conductance_by_layer_from_the_top": [["Ni2Si2", 23.9], ["Ni2Si2", 22.2], ["Ni2Si2", 23.1], ["Ni2Si2", 29.7]]}, "structure_in_r²SCAN": {"repeat_A": [[5.1166, 0.0, 0.0], [0.0, 5.5713, 0.0]], "currents'_directions": {"[100]": [1.0, 0.0, 0.0], "[001]": [0.0, -1.0, 0.0]}, "atoms_A": [["Si", 4.221, 0.453, 7.55], ["Si", 1.683, -3.115, 7.595], ["Ni", 5.041, -1.68, 7.64], ["Ni", 2.505, -1.014, 7.643], ["Si", 3.493, -2.259, 9.206], ["Si", 0.933, -0.417, 9.167], ["Ni", 2.599, 1.105, 9.185], ["Ni", 0.036, -3.805, 9.168], ["Si", 4.21, 0.45, 10.815], ["Si", 1.619, -3.165, 10.795], ["Ni", 5.085, -1.66, 10.871], ["Ni", 2.49, -1.008, 10.907], ["Si", 3.474, -2.404, 12.352], ["Si", 0.91, -0.344, 12.534], ["Ni", 2.635, 1.113, 12.276], ["Ni", 0.083, -3.819, 12.276], ["Cl", 0.699, 4.511, 14.493]]}, "run_times": ["r²SCAN relaxation of a bulk crystal, in VASP, 2 runs (8 atoms): 88 to 351 s each on 16 vCPUs (AMD EPYC).", "r²SCAN bands of a bulk crystal, in VASP (8 atoms): 718 s on 32 vCPUs (AMD EPYC).", "PBEsol relaxation of a bulk crystal, in VASP, which ended unfinished (8 atoms): 273 s on 16 vCPUs (AMD EPYC).", "PBEsol relaxation of a bulk crystal, in VASP (8 atoms): 122 s on 16 vCPUs (AMD EPYC).", "PBEsol bands of a bulk crystal, in VASP (8 atoms): 364 s on 32 vCPUs (AMD EPYC).", "RPBE relaxation of a bulk crystal, in VASP, which ended unfinished (8 atoms): 314 s on 16 vCPUs (AMD EPYC).", "RPBE relaxation of a bulk crystal, in VASP (8 atoms): 87 s on 16 vCPUs (AMD EPYC).", "RPBE bands of a bulk crystal, in VASP (8 atoms): 421 s on 32 vCPUs (AMD EPYC).", "PBEsol relaxation of a film, in VASP, 9 runs (16 to 17 atoms): 198 to 2,100 s each on 16 vCPUs (AMD EPYC, Intel Xeon).", "r²SCAN relaxation of a film, in VASP, 2 runs (16 to 17 atoms): 623 to 2,155 s each on 16 vCPUs (AMD EPYC).", "r²SCAN single point of a film, in VASP, 5 runs (16 to 17 atoms): 392 to 1,491 s each on 16 vCPUs (AMD EPYC, Intel Xeon).", "r²SCAN bands of a film, in VASP, 2 runs (16 to 17 atoms): 1,113 to 3,545 s each on 16 vCPUs (AMD EPYC, Intel Xeon).", "r²SCAN single point of a bulk crystal, in VASP (8 atoms): 231 s on 16 vCPUs (AMD EPYC).", "PBEsol bands of a film, in VASP, 2 runs (16 to 17 atoms): 551 to 1,390 s each on 16 vCPUs (AMD EPYC).", "PBEsol single point of a bulk crystal, in VASP (8 atoms): 307 s on 16 vCPUs (AMD EPYC).", "RPBE bands of a film, in VASP, 2 runs (16 to 17 atoms): 478 to 1,431 s each on 16 vCPUs (AMD EPYC).", "RPBE single point of a bulk crystal, in VASP (8 atoms): 152 s on 16 vCPUs (AMD EPYC).", "PBEsol relaxation of a film, in VASP, which ended unfinished (17 atoms): 2,385 s on 16 vCPUs (Intel Xeon).", "r²SCAN relaxation of a molecule, in VASP, 2 runs (2 atoms): 20 to 36 s each on 16 vCPUs (Intel Xeon).", "r²SCAN single point of a molecule, in VASP (2 atoms): 18 s on 16 vCPUs (AMD EPYC).", "PBEsol single point of a film, in VASP (16 atoms): 180 s on 16 vCPUs (AMD EPYC).", "PBEsol relaxation of a molecule, in VASP, 2 runs (2 atoms): 10 to 11 s each on 16 vCPUs (Intel Xeon).", "PBEsol single point of a molecule, in VASP (2 atoms): 6 s on 16 vCPUs (Intel Xeon).", "RPBE single point of a film, in VASP (16 atoms): 179 s on 16 vCPUs (Intel Xeon).", "RPBE relaxation of a molecule, in VASP, 2 runs (2 atoms): 8 to 14 s each on 16 vCPUs (AMD EPYC).", "RPBE single point of a molecule, in VASP (2 atoms): 9 s on 16 vCPUs (AMD EPYC)."]}